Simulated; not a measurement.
{"formula": "Ti4Ru3Ir", "space_group": "Pmmm", "property": "Mössbauer parameters", "of": {"nucleus": "99Ru"}, "method": {"name": "r²SCAN", "program": "dft", "known_error": "In our tests its isomer shifts missed 11 measured ones by 0.06 mm/s on average, of a range of 1.9."}, "notes": ["The parameters are for atoms at rest. Velocities are for the γ ray of 89.4 keV. The coupling is eQVzz, for the excited level's tabulated quadrupole moment Q of +231 mb (Stone, IAEA, INDC(NDS)-0833, 2021). A site's number counts its element's sites in the structure's order.", "The isomer shift is against Ru metal, from the density at the nucleus by a straight line that is fitted to the measured shifts of 11 sites. Four of those are complex ions, which we calculated in salts of our own choice. We haven't compared this nucleus's calculated couplings with measured ones.", "Spin–orbit coupling is left out, which can move the gradients at and beside Ir. In our tests it moved some heavy elements' by next to nothing, and Bi's in Bi₂Se₃ by over half."], "structure": {"cell": {"a": 3.092, "b": 4.331, "c": 8.654}, "sites": [["Ti", "1a", 0, 0, 0], ["Ti", "1c", 0, 0, 0.5], ["Ti", "2r", 0, 0.5, 0.246], ["Ru", "1f", 0.5, 0.5, 0], ["Ru", "2s", 0.5, 0, 0.2513], ["Ir", "1h", 0.5, 0.5, 0.5]], "relaxed_in": "r²SCAN", "starting_structure": "a calculated one from the Alexandria database"}, "values": {"sites": {"Ru1": {"isomer_shift_mm_per_s": 0.03, "quadrupole_coupling_mm_per_s": -0.07, "Vzz_1e21_V_per_m2": -0.86, "asymmetry": 0.26, "Vzz_axis": "along b"}, "Ru2": {"isomer_shift_mm_per_s": -0.01, "quadrupole_coupling_mm_per_s": -0.08, "Vzz_1e21_V_per_m2": -1.0, "asymmetry": 0.05, "Vzz_axis": "along a"}}, "mean_isomer_shift_mm_per_s": 0.01}, "ground_state": {"method": "r²SCAN", "program": "dft", "energy_above_hull_meV_per_atom": 10, "magnetic_order": "none"}, "notes_on_the_results": {"notes": ["By Löwdin's projections, Ru1's d orbitals hold 7.42 electrons, and dxy + dx²−y² − (dxz + dyz)/2 − dz² is −0.01, with z along the axis of Vzz; Ru2's d orbitals hold 7.43 electrons, and dxy + dx²−y² − (dxz + dyz)/2 − dz² is −0.02, with z along the axis of Vzz. These counts move charge from anions to cations, so they compare only between sites with like neighbours, and to about 0.03 electron. A positive imbalance makes Vzz more positive, but uneven p orbitals, which aren't counted, often outweigh it."]}, "run_times": {"this_property": ["r²SCAN single point with electric field gradients, 2 runs (8 atoms): 10 s (1,584 k-points) and 25 s (3,328 k-points) on 16 vCPUs (AMD EPYC).", "r²SCAN single point (8 atoms, 704 k-points): 31 s on 4 vCPUs (AMD EPYC).", "Together these used 11 vCPU-minutes."]}}